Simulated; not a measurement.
{"series": "Capture at the levels of Li_Ga–N_O in β-Ga₂O₃", "what_changes": "the charge", "about": "These values are gathered from the members' own records, and the series may have further members that aren't given here. A pair of members is compared in the methods that have both. The methods disagree on it if two put it in opposite orders, each by more than any stated margin, and it's otherwise too close to tell if one is within that margin. Signs are counted likewise. A percentage is null where the mean size is within the margin. Agreement between methods doesn't show that they're right.", "quantities": [{"quantity": "the level above the valence band, in eV", "methods_and_checks": ["DFT, in supercells of 120 to 224 sites, with the screened hybrid HSE06, r²SCAN with 1/ε∞ of exact exchange (DD-r²SCAN), the middle-range hybrid HISS and plain r²SCAN. Each has its own band edges and its own curves, along the line between the two charges' minima. A small v is a vacancy. HSE06's levels passed their lab check, missing 55 measured ones, mostly in Si, Ge and GaN, by 0.13 eV on average (10% of the gap), while HISS's and r²SCAN's failed it. HSE06's differences within a host missed by 0.14 eV, nearly their own mean size, its only three in oxides were about 0.4 eV too shallow, and no gate oxide or silicon nitride was checked."], "members": [{"member": "(+3/+2)", "note": "It lies on site 1 of Ga's 2 kinds (4 O at a mean 1.84 Å in the crystal) and site 3 of O's 3 kinds (3 Ga at a mean 1.87 Å in the crystal). Its own record has further notes. In Li_Ga–N_O(+3), Li has left its site. In Li_Ga–N_O(+3), N has left its site. In Li_Ga–N_O(+2), Li has left its site. In Li_Ga–N_O(+2), N has left its site.", "HSE06": 1.86, "DD-r²SCAN": 2.42, "HISS": 2.41, "r²SCAN": 0.93}, {"member": "(-1/-2)", "note": "It lies on site 2 of Ga's 2 kinds (6 O at a mean 2.00 Å in the crystal) and site 3 of O's 3 kinds (3 Ga at a mean 1.87 Å in the crystal). -1 is never the stable charge. Its own record has further notes.", "HSE06": 2.49, "DD-r²SCAN": 2.9, "HISS": 2.98, "r²SCAN": 1.44}], "agreement": {"margin": 0.03, "all methods": {"on_each_member's_sign": {"disagree": 0}, "on_each_pair's_order": {"disagree": 0}}, "DD-r²SCAN against HSE06": {"on_each_member's_sign": {"disagree": 0}, "on_each_pair's_order": {"disagree": 0}, "mean_difference": 0.485, "mean_absolute_difference_as_percent_of_the_mean_size": 22.3, "mean_absolute_difference_in_changes_between_members_as_percent_of_their_mean_size": 23.8}, "HISS against HSE06": {"on_each_member's_sign": {"disagree": 0}, "on_each_pair's_order": {"disagree": 0}, "mean_difference": 0.52, "mean_absolute_difference_as_percent_of_the_mean_size": 23.9, "mean_absolute_difference_in_changes_between_members_as_percent_of_their_mean_size": 9.5}, "r²SCAN against HSE06": {"on_each_member's_sign": {"disagree": 0}, "on_each_pair's_order": {"disagree": 0}, "mean_difference": -0.99, "mean_absolute_difference_as_percent_of_the_mean_size": 45.5, "mean_absolute_difference_in_changes_between_members_as_percent_of_their_mean_size": 19.0}}}, {"quantity": "the mean of the two charges' relaxation energies, in eV", "methods_and_checks": ["DFT, in supercells of 120 to 224 sites, with the screened hybrid HSE06, r²SCAN with 1/ε∞ of exact exchange (DD-r²SCAN), the middle-range hybrid HISS and plain r²SCAN. Each has its own band edges and its own curves, along the line between the two charges' minima. A small v is a vacancy. These missed their lab check: 20 in HSE06, mostly in GaN, were too large by 0.17 eV on average (53% of their mean), as an offset and not a factor, though changes within a host were good to 28%."], "members": [{"member": "(+3/+2)", "note": "It lies on site 1 of Ga's 2 kinds (4 O at a mean 1.84 Å in the crystal) and site 3 of O's 3 kinds (3 Ga at a mean 1.87 Å in the crystal). Its own record has further notes. In Li_Ga–N_O(+3), Li has left its site. In Li_Ga–N_O(+3), N has left its site. In Li_Ga–N_O(+2), Li has left its site. In Li_Ga–N_O(+2), N has left its site.", "HSE06": 1.66, "DD-r²SCAN": 1.76, "HISS": 1.8, "r²SCAN": 1.46}, {"member": "(-1/-2)", "note": "It lies on site 2 of Ga's 2 kinds (6 O at a mean 2.00 Å in the crystal) and site 3 of O's 3 kinds (3 Ga at a mean 1.87 Å in the crystal). -1 is never the stable charge. Its own record has further notes. HSE06's, DD-r²SCAN's, HISS's and r²SCAN's rest on an extended curve.", "HSE06": 2.9, "DD-r²SCAN": 3.2, "HISS": 3.46}]}, {"quantity": "the classical barrier to capturing an electron, in eV, where the level is in the gap and the curves give one under 2.5", "methods_and_checks": ["DFT, in supercells of 120 to 224 sites, with the screened hybrid HSE06, r²SCAN with 1/ε∞ of exact exchange (DD-r²SCAN), the middle-range hybrid HISS and plain r²SCAN. Each has its own band edges and its own curves, along the line between the two charges' minima. A small v is a vacancy. These missed their lab check: half of 16 in HSE06 were 0.12 to 2.3 eV where the measured activation energy is under 0.09, so a high one doesn't show that the real capture is slow."], "members": [{"member": "(+3/+2)", "note": "It lies on site 1 of Ga's 2 kinds (4 O at a mean 1.84 Å in the crystal) and site 3 of O's 3 kinds (3 Ga at a mean 1.87 Å in the crystal). Its own record has further notes. In Li_Ga–N_O(+3), Li has left its site. In Li_Ga–N_O(+3), N has left its site. In Li_Ga–N_O(+2), Li has left its site. In Li_Ga–N_O(+2), N has left its site. HSE06's, DD-r²SCAN's, HISS's and r²SCAN's rest on an extended curve.", "HSE06": 0.08, "r²SCAN": 0.08}, {"member": "(-1/-2)", "note": "It lies on site 2 of Ga's 2 kinds (6 O at a mean 2.00 Å in the crystal) and site 3 of O's 3 kinds (3 Ga at a mean 1.87 Å in the crystal). -1 is never the stable charge. Its own record has further notes."}]}, {"quantity": "the classical barrier to capturing a hole, in eV, where the level is in the gap and the curves give one under 2.5", "methods_and_checks": ["DFT, in supercells of 120 to 224 sites, with the screened hybrid HSE06, r²SCAN with 1/ε∞ of exact exchange (DD-r²SCAN), the middle-range hybrid HISS and plain r²SCAN. Each has its own band edges and its own curves, along the line between the two charges' minima. A small v is a vacancy. These missed their lab check: half of 16 in HSE06 were 0.12 to 2.3 eV where the measured activation energy is under 0.09, so a high one doesn't show that the real capture is slow."], "members": [{"member": "(+3/+2)", "note": "It lies on site 1 of Ga's 2 kinds (4 O at a mean 1.84 Å in the crystal) and site 3 of O's 3 kinds (3 Ga at a mean 1.87 Å in the crystal). Its own record has further notes. In Li_Ga–N_O(+3), Li has left its site. In Li_Ga–N_O(+3), N has left its site. In Li_Ga–N_O(+2), Li has left its site. In Li_Ga–N_O(+2), N has left its site.", "HSE06": 0.01, "DD-r²SCAN": 0.07, "HISS": 0.06, "r²SCAN": 0.05}, {"member": "(-1/-2)", "note": "It lies on site 2 of Ga's 2 kinds (6 O at a mean 2.00 Å in the crystal) and site 3 of O's 3 kinds (3 Ga at a mean 1.87 Å in the crystal). -1 is never the stable charge. Its own record has further notes. HSE06's is not found, as the level stops moving.", "r²SCAN": 0.01}]}]}